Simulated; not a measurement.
{"formula": "Sc3NiPt2Sn3", "space_group": "P-62m", "property": "Mössbauer parameters", "of": {"nucleus": "119Sn"}, "method": {"name": "r²SCAN", "program": "dft", "known_error": "In our tests its isomer shifts missed 27 measured ones by 0.12 mm/s on average, and its splittings were typically a quarter off, and too large for tin(II)."}, "notes": ["The parameters are for atoms at rest. Velocities are for the γ ray of 23.87 keV. The splitting has the sign of eQVzz, for the excited level's tabulated quadrupole moment Q of −132 mb (Stone, IAEA, INDC(NDS)-0833, 2021).", "The isomer shift is against CaSnO₃ or SnO₂, from the density at the nucleus by a straight line that is fitted to the measured shifts of 27 sites. How well it ranks similar crystals hasn't been tested.", "Spin–orbit coupling is left out, which can move the gradients at and beside Pt and Sn. In our tests it moved some heavy elements' by next to nothing, and Bi's in Bi₂Se₃ by over half."], "structure": {"cell": {"a": 7.379, "c": 3.565}, "sites": [["Sc", "3f", 0.3952, 0, 0], ["Ni", "1a", 0, 0, 0], ["Pt", "2d", "1/3", "2/3", 0.5], ["Sn", "3g", 0.7398, 0, 0.5]], "relaxed_in": "r²SCAN", "starting_structure": "a guess, made by putting other elements into another crystal's structure, and relaxing or resizing it with learned potentials"}, "values": {"sites": {"Sn": {"isomer_shift_mm_per_s": 1.63, "quadrupole_splitting_mm_per_s": 0.54, "Vzz_1e21_V_per_m2": -6.02, "asymmetry": 0.67, "Vzz_axis": "at right angles to c"}}}, "ground_state": {"method": "r²SCAN", "program": "dft", "energy_above_hull_meV_per_atom": 0, "magnetic_order": "none"}, "notes_on_the_results": {"notes": ["At Sn, a coarser mesh of k-points changes the quadrupole splitting by 0.03 mm/s.", "By Löwdin's projections, Sn's valence shell holds 1.42 s and 3.13 p electrons, of which the p orbital along the axis of Vzz holds 1.12 electrons, and the two across it 1.00 each on average. These counts move charge from anions to cations, so they compare only between sites with like neighbours, and to about 0.03 electron. In our tests an imbalance of under 0.2 electron followed the gradient poorly. In a few test crystals an s electron was worth about +3.6 mm/s of shift, and a p electron −0.4."]}, "run_times": {"this_property": ["r²SCAN single point with electric field gradients (9 atoms, 2,783 k-points): 26 s on 16 vCPUs (AMD EPYC).", "r²SCAN single point with electric field gradients (9 atoms, 1,458 k-points): 55 s on 4 vCPUs (AMD EPYC).", "r²SCAN single point (9 atoms, 686 k-points): 47 s on 4 vCPUs (AMD EPYC).", "Together these used 14 vCPU-minutes."]}}